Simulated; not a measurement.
{"formula": "Mn3Pd3Au2", "space_group": "Pmmm", "property": "Bader charges", "method": {"name": "r²SCAN, with Bader's analysis of the density", "program": "our DFT code", "known_error": "In our tests on over 100 crystals, our DFT code's and VASP's mean charges of an element differed by 0.01 e in the median, and by about 0.3 e at most, in perchlorates, where our DFT code's match a calculation with all the electrons."}, "notes": ["Sites are numbered by element in the order of the structure's list, and are given only where an element's atoms differ by 0.05 e or more.", "A Bader charge is not an oxidation state: in a salt it's usually smaller, and in an alloy it also counts how the atoms share the space.", "Our own script averages the atoms' charges, and gives any maximum of the density on a bond between two like atoms of a non-metal or metalloid to those atoms.", "Electrons between the atoms, as in an electride, count as an atom's unless the density has a maximum there.", "The values leave out spin–orbit coupling.", "The remaining notes are on the crystal's structure and ground state.", "r²SCAN can give a metal moments that are too large, or that the real one lacks, and can choose the wrong order.", "r²SCAN's large moments on Mn made several metals' volumes over 5% too large in our tests."], "values": {"mean_charges_e": {"Mn": 0.89, "Pd": -0.4, "Au": -0.73}, "charges_of_unlike_sites_e": {"Mn1": 0.84, "Mn2": 0.92, "Pd1": -0.31, "Pd2": -0.57, "Pd3": -0.33}, "mean_basin_volumes_Å3": {"Mn": 11.5, "Pd": 16.7, "Au": 19.6}}, "structure": {"cell": {"a": 3.892, "b": 4.065, "c": 7.831}, "sites": [["Mn", "1a", 0, 0, 0], ["Mn", "2r", 0, 0.5, 0.2617], ["Pd", "1c", 0, 0, 0.5], ["Pd", "1f", 0.5, 0.5, 0], ["Pd", "1h", 0.5, 0.5, 0.5], ["Au", "2s", 0.5, 0, 0.2465]], "relaxed_in": "r²SCAN", "starting_structure": "a calculated one from the Alexandria database"}, "ground_state": {"method": "r²SCAN", "program": "our DFT code", "energy_above_hull_meV_per_atom": 21, "magnetic_order": "ferrimagnetic"}, "run_times": {"this_property": ["Our DFT code, r²SCAN single point with Bader charges (8 atoms, 720 k-points, spin-polarised): 29 s on 16 vCPUs (Intel Xeon)."]}}